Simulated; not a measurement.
{"property": "hyperfine couplings of a paramagnetic defect, as ESR and ENDOR would see them", "host": "β-Si₃N₄", "formula": "Si3N4", "defect": "Hg on a site of Si", "symbol": "Hg_Si", "charge": -1, "spin_S": "1/2", "method": "Every coupling is calculated by DFT, and not measured, in the plane-wave PAW program VASP 6.6.1 (a patched build), with the tensors as in Szász, Hornos, Marsman and Gali (Phys. Rev. B 88, 075202). Each is under its method's name: the screened hybrid HSE06; DD-PBE0, an unscreened hybrid with a share of 1/ε∞ = 0.248 of exact exchange (with ε∞ from r²SCAN in our DFT code); the meta-GGA r²SCAN; or the GGA PBEsol. With less exact exchange a trapped carrier tends to spread further. The cell has 168 sites, on r²SCAN's lattice from our DFT code, with the Γ point alone, a cutoff of 400 eV and the PAW files Hg, N and Si_GW. The starting structure and the spin came from an earlier search over sites, shapes and spins, in r²SCAN and HSE06 in our DFT code. HSE06 relaxed it at that spin, aiming at forces under 0.05 eV/Å. Each method was then made self-consistent at that one structure and spin, from HSE06's orbitals. The contact term includes VASP's perturbative term for the core's polarisation at N, which VASP finds with a GGA's potential in every method. It leaves out the frozen core's polarisation at Hg and Si. The calculation is scalar-relativistic, with no spin–orbit coupling, and so has no g shift and no orbital term. It has no vibrations either. Nuclear spins, moments and abundances are from EasySpin's table, after Stone (IAEA INDC(NDS)-0658 and 0650).", "lab_check": "For nuclei other than transition-metal guests' own, the method passed its check against 73 measured couplings of 45 centres: HSE06's median error in a coupling's size was 7%, with 65 within 30%. DD-PBE0's was 7%, r²SCAN's 10% and PBEsol's 19%. HSE06's median error in 16 measured quadrupole couplings' sizes was 8%, and 58 of 71 centres had the point group of their source's model. Signs weren't checked, and many of the measured values were read from abstracts or from others' tables. Another 8 measured centres have no finished calculation.", "known_error": "In tests in HSE06 on a few centres, the largest coupling of the atom with the most spin changed by up to 7% in a cell twice as large (5 centres, in SiC, AlN, Si₃N₄ and HfO₂), by up to 3% with a higher cutoff and finer grids (9 centres), and by under 1% when relaxed further (10). In the first two of those tests, weaker couplings changed by up to 11% and 6%. All of those were at the Γ point. For five more centres in smaller cells of InGaZnO₄, In₂O₃ and ZnO, three of them at a mean-value point, the higher cutoff and finer grids changed none by over 4%. In narrower gaps the spin reaches further, and the errors are larger: for Se⁺ in Si, in PBEsol, 512 sites on a mesh changed the nearest Si's coupling by about 20%, and a weaker one by over a factor of two. Each PAW file was tested on a few small radicals or free ions, against all-electron X2C in PySCF in the same functional, with the coupling's operator by our own code. Each isotope below has VASP's error in a for the worst test with s-like spin, and for the worst with pure p or d spin, whose a comes from polarisation alone, where there was such a test. Those errors are percentages of the all-electron HSE06 value, and a positive one lies on the side away from zero. With p or d spin, much of r²SCAN's and PBEsol's difference from HSE06 in a is this error in the core's treatment, so b and the atoms' spins compare the functionals more fairly. The field gradients weren't tested in that way. Quadrupole couplings of B, Zn, Ga, Ge and In may be somewhat off. Searching 47 defects again, with three times the random moves, found a state that was over 0.1 eV lower at 5 of their 154 stable charges (3%), all in oxides.", "definitions": "Couplings are for H = S·A·I, with the state's whole spin S, and include the sign of the isotope's magnetic moment. The isotropic part a is the contact term. The axial part b is half of the dipolar principal value of largest size, so an axial tensor has a + 2b along its axis and a − b across it. At g = 2, 28.0 MHz splits a line by 1 mT. Vzz is the electric field gradient's principal value of largest size, and η is |Vxx − Vyy|/|Vzz|. In the methods other than HSE06, b and Vzz are from the principal values whose axes lie nearest to HSE06's. An atom's spin is the net spin, in electrons, of all the space that is nearer to it than to any other atom, so a vacancy's is shared among its neighbours. The parts by angular momentum are those within its PAW sphere, which misses much of a diffuse orbital and can take in some of a neighbour's. Places are in Å from the defect's middle. They and the axes are in the Cartesian frame of the primitive cell below. A small v is a vacancy.", "notes": ["The a of Hg is rough here, as it leaves out the core's polarisation. VASP's term for that is 25% of it in HSE06, 25% of it in DD-PBE0, 33% of it in r²SCAN and 65% of it in PBEsol."], "structure_in_HSE06": {"in_words": "One Hg lies on a 4-fold site of Si, with 4 N at 2.07 to 2.16 Å.", "atoms_as_element_x_y_z_spin": ["Hg 0.00 0.00 0.00 0.15", "N -0.85 0.58 1.80 0.05", "N -0.85 0.57 -1.80 0.05", "N 0.45 -2.02 0.00 0.10", "N 2.02 0.75 0.00 0.47"]}, "spin_on_all_atoms_by_element": {"HSE06": {"Hg": 0.15, "N": 0.83, "Si": 0.02}, "DD-PBE0": {"Hg": 0.15, "N": 0.83, "Si": 0.02}, "r²SCAN": {"Hg": 0.15, "N": 0.83, "Si": 0.02}, "PBEsol": {"Hg": 0.15, "N": 0.81, "Si": 0.04}}, "isotopes": {"¹⁹⁹Hg": {"I": "1/2", "γ/2π_MHz/T": 7.712, "natural_abundance_percent": 16.87, "tests_on_radicals": {"with s-like spin": {"all_electron_a_in_HSE06_MHz": 6331, "VASP's_error_percent": {"HSE06": 7, "r²SCAN": 8, "PBEsol": 13}}, "VASP's_error_in_b_in_HSE06_percent": 9}}, "¹⁴N": {"I": "1", "γ/2π_MHz/T": 3.078, "Q_barn": 0.02044, "natural_abundance_percent": 99.632, "tests_on_radicals": {"with s-like spin": {"all_electron_a_in_HSE06_MHz": 127, "VASP's_error_percent": {"HSE06": 2, "r²SCAN": 13, "PBEsol": 5}}, "with pure p spin": {"all_electron_a_in_HSE06_MHz": 26.2, "VASP's_error_percent": {"HSE06": 6, "r²SCAN": 67, "PBEsol": 22}}, "VASP's_error_in_b_in_HSE06_percent": 3}}, "²⁹Si": {"I": "1/2", "γ/2π_MHz/T": -8.465, "natural_abundance_percent": 4.6832, "tests_on_radicals": {"with s-like spin": {"all_electron_a_in_HSE06_MHz": -416, "VASP's_error_percent": {"HSE06": 1, "r²SCAN": -5, "PBEsol": 2}}, "with pure p spin": {"all_electron_a_in_HSE06_MHz": -145, "VASP's_error_percent": {"HSE06": 3, "r²SCAN": -15, "PBEsol": 8}}, "VASP's_error_in_b_in_HSE06_percent": -1}}}, "about_the_shells": "No symmetry was imposed on the runs. The approximate point group has those of the crystal's operations that keep the nearby atoms within 0.07 Å (0.2 Å in a flexible network, if its bonds match), and the main spins and their couplings within 15%, in HSE06 or on a mesh if one was run. Spins and tensors are averaged over it, since the supercell and its k-point often have less symmetry than the defect. Where they split like nuclei by more than that, the group found is too low. A shell is the nuclei of one element that lie about as far from the defect's middle and whose principal values match within about 5% of the largest, by symmetry or by chance. Its values are their mean, and its place, neighbours and axis are those of one of them. Only the defect's own atoms, those with the most spin and the most strongly coupled are given, and none that lies nearly as close to the defect's image in the next cell. The values are for one frozen structure, whose spin can be gathered on fewer atoms than ESR finds. A real centre that hops or tunnels between like distortions shows their average, and one on another of the host's sites may differ.", "approximate_point_group": "Cs", "shells": [{"nucleus": "¹⁹⁹Hg", "count": 1, "role": "the defect's own", "place_Å": "0.00 0.00 0.00", "from_the_nearest_atom_with_the_most_spin_Å": 2.16, "neighbours": "4 N at 2.07 to 2.16 Å", "spin_on_each_atom": {"HSE06": 0.149, "DD-PBE0": 0.15, "r²SCAN": 0.148, "PBEsol": 0.148}, "spin_in_its_sphere_in_HSE06": {"s": -0.014, "p": 0.029, "d": 0.129}, "isotropic_a_MHz": {"HSE06": -1016, "DD-PBE0": -1023, "r²SCAN": -759, "PBEsol": -362}, "axial_b_MHz": {"HSE06": 153, "DD-PBE0": 154, "r²SCAN": 139, "PBEsol": 124}, "principal_values_in_HSE06_MHz": [-1206, -1133, -709], "axis_of_b_in_HSE06": "0.91 0.42 0.00"}, {"nucleus": "¹⁴N", "count": 1, "role": "the one with the most spin in HSE06", "place_Å": "2.02 0.75 0.00", "neighbours": "2 Si at 1.68 to 1.69 Å and 1 Hg at 2.16 Å", "spin_on_each_atom": {"HSE06": 0.471, "DD-PBE0": 0.474, "r²SCAN": 0.42, "PBEsol": 0.346}, "spin_in_its_sphere_in_HSE06": {"s": 0.017, "p": 0.333}, "isotropic_a_MHz": {"HSE06": 30.4, "DD-PBE0": 30.1, "r²SCAN": 39.9, "PBEsol": 20.1}, "core's_part_of_a_in_HSE06_MHz": -24.2, "axial_b_MHz": {"HSE06": 24.3, "DD-PBE0": 24.4, "r²SCAN": 22.1, "PBEsol": 17.6}, "principal_values_in_HSE06_MHz": [79.0, 6.64, 5.65], "axis_of_b_in_HSE06": "0.93 0.37 0.00", "quadrupole_coupling_eQVzz/h_MHz": {"HSE06": 4.81, "DD-PBE0": 4.83, "r²SCAN": 4.35, "PBEsol": 3.73}, "η_in_HSE06": 0.86}, {"nucleus": "¹⁴N", "count": 1, "place_Å": "0.45 -2.02 0.00", "from_the_nearest_atom_with_the_most_spin_Å": 3.19, "neighbours": "2 Si at 1.66 Å and 1 Hg at 2.07 Å", "spin_on_each_atom": {"HSE06": 0.098, "DD-PBE0": 0.098, "r²SCAN": 0.102, "PBEsol": 0.104}, "spin_in_its_sphere_in_HSE06": {"s": 0.006, "p": 0.069}, "isotropic_a_MHz": {"HSE06": 13.9, "DD-PBE0": 13.8, "r²SCAN": 15.0, "PBEsol": 12.1}, "core's_part_of_a_in_HSE06_MHz": -4.88, "axial_b_MHz": {"HSE06": 5.2, "DD-PBE0": 5.18, "r²SCAN": 5.29, "PBEsol": 5.09}, "principal_values_in_HSE06_MHz": [24.3, 8.76, 8.61], "axis_of_b_in_HSE06": "0.55 0.83 0.00", "quadrupole_coupling_eQVzz/h_MHz": {"HSE06": -2.2, "DD-PBE0": -2.2, "r²SCAN": -2.16, "PBEsol": -2.22}, "η_in_HSE06": 0.39}, {"nucleus": "²⁹Si", "count": 1, "place_Å": "3.19 -0.45 0.00", "from_the_nearest_atom_with_the_most_spin_Å": 1.68, "neighbours": "4 N at 1.68 to 1.74 Å", "spin_on_each_atom": {"HSE06": -0.001, "DD-PBE0": -0.001, "r²SCAN": -0.002, "PBEsol": 0.001}, "spin_in_its_sphere_in_HSE06": {"s": -0.002, "p": -0.003, "d": 0.004}, "isotropic_a_MHz": {"HSE06": 18.2, "DD-PBE0": 18.2, "r²SCAN": 18.0, "PBEsol": 12.6}, "axial_b_MHz": {"HSE06": -1.69, "DD-PBE0": -1.71, "r²SCAN": -1.33, "PBEsol": -1.29}, "principal_values_in_HSE06_MHz": [20.0, 19.8, 14.8], "axis_of_b_in_HSE06": "-0.42 0.91 0.00"}, {"nucleus": "¹⁴N", "count": 1, "place_Å": "4.59 0.57 -0.01", "from_the_nearest_atom_with_the_most_spin_Å": 2.58, "neighbours": "3 Si at 1.73 to 1.74 Å", "spin_on_each_atom": {"HSE06": 0.077, "DD-PBE0": 0.077, "r²SCAN": 0.081, "PBEsol": 0.08}, "spin_in_its_sphere_in_HSE06": {"s": 0.004, "p": 0.056}, "isotropic_a_MHz": {"HSE06": 9.48, "DD-PBE0": 9.52, "r²SCAN": 10.4, "PBEsol": 6.47}, "core's_part_of_a_in_HSE06_MHz": -4.18, "axial_b_MHz": {"HSE06": 4.36, "DD-PBE0": 4.32, "r²SCAN": 4.48, "PBEsol": 4.15}, "principal_values_in_HSE06_MHz": [18.2, 5.19, 5.06], "axis_of_b_in_HSE06": "0.90 -0.43 0.00", "quadrupole_coupling_eQVzz/h_MHz": {"HSE06": -1.89, "DD-PBE0": -1.9, "r²SCAN": -1.79, "PBEsol": -1.69}, "η_in_HSE06": 0.16}, {"nucleus": "²⁹Si", "count": 1, "place_Å": "1.96 2.45 0.00", "from_the_nearest_atom_with_the_most_spin_Å": 1.69, "neighbours": "4 N at 1.69 to 1.73 Å", "spin_on_each_atom": {"HSE06": 0.006, "DD-PBE0": 0.006, "r²SCAN": 0.004, "PBEsol": 0.007}, "spin_in_its_sphere_in_HSE06": {"s": -0.001, "p": -0.001, "d": 0.006}, "isotropic_a_MHz": {"HSE06": 11.4, "DD-PBE0": 11.3, "r²SCAN": 12.2, "PBEsol": 5.58}, "axial_b_MHz": {"HSE06": -2.26, "DD-PBE0": -2.27, "r²SCAN": -1.96, "PBEsol": -1.84}, "principal_values_in_HSE06_MHz": [13.7, 13.5, 6.84], "axis_of_b_in_HSE06": "-0.56 0.83 0.00"}, {"nucleus": "¹⁴N", "count": 2, "place_Å": "-0.85 0.58 1.80", "from_the_nearest_atom_with_the_most_spin_Å": 3.39, "neighbours": "2 Si at 1.65 to 1.66 Å and 1 Hg at 2.07 Å", "spin_on_each_atom": {"HSE06": 0.054, "DD-PBE0": 0.054, "r²SCAN": 0.066, "PBEsol": 0.079}, "spin_in_its_sphere_in_HSE06": {"s": 0.002, "p": 0.039}, "isotropic_a_MHz": {"HSE06": 2.55, "DD-PBE0": 2.5, "r²SCAN": 3.83, "PBEsol": 1.9}, "core's_part_of_a_in_HSE06_MHz": -2.88, "axial_b_MHz": {"HSE06": 3.21, "DD-PBE0": 3.18, "r²SCAN": 3.74, "PBEsol": 4.1}, "principal_values_in_HSE06_MHz": [8.98, -0.8, -0.53], "axis_of_b_in_HSE06": "0.72 0.52 -0.46", "quadrupole_coupling_eQVzz/h_MHz": {"HSE06": -1.74, "DD-PBE0": -1.75, "r²SCAN": -1.57, "PBEsol": -1.31}, "η_in_HSE06": 0.48}, {"nucleus": "²⁹Si", "count": 2, "place_Å": "0.38 -2.78 -1.48", "from_the_nearest_atom_with_the_most_spin_Å": 4.17, "neighbours": "4 N at 1.66 to 1.75 Å", "spin_on_each_atom": {"HSE06": 0.003, "DD-PBE0": 0.003, "r²SCAN": 0.003, "PBEsol": 0.005}, "spin_in_its_sphere_in_HSE06": {"d": 0.002}, "isotropic_a_MHz": {"HSE06": 2.81, "DD-PBE0": 2.76, "r²SCAN": 3.09, "PBEsol": 1.86}, "axial_b_MHz": {"HSE06": -0.61, "DD-PBE0": -0.61, "r²SCAN": -0.64, "PBEsol": -0.71}, "principal_values_in_HSE06_MHz": [3.58, 3.26, 1.6], "axis_of_b_in_HSE06": "-0.15 -0.04 0.99"}], "agreement_between_methods": {"about": "Each is against HSE06. The overlap is 1 − Σ|s − s′|/Σ(|s| + |s′|) over all atoms, and is 1 where their spins are the same. The counts and the mean are over the shells above that have a principal value of 5 MHz or more in HSE06, and the mean is of the changes' sizes, in the principal value whose axis lies nearest to that of HSE06's largest. DD-PBE0 has nearly HSE06's share of exact exchange in this host, so their agreement is little test.", "DD-PBE0": {"overlap_of_the_atoms'_spins": 1.0, "shells_with_the_same_sign_of_a": "7 of 7", "same_strongest_shell": true, "mean_change_in_the_largest_principal_value_percent": 0}, "r²SCAN": {"overlap_of_the_atoms'_spins": 0.94, "shells_with_the_same_sign_of_a": "7 of 7", "same_strongest_shell": true, "mean_change_in_the_largest_principal_value_percent": 10}, "PBEsol": {"overlap_of_the_atoms'_spins": 0.87, "shells_with_the_same_sign_of_a": "7 of 7", "same_strongest_shell": true, "mean_change_in_the_largest_principal_value_percent": 29}}, "host_crystal": {"space_group": "P6_3/m", "primitive_cell_Å": ["0.0000 0.0000 -2.9061", "3.8027 -6.5865 0.0000", "-7.6055 0.0000 0.0000"], "supercell_matrix": [[0, 2, 1], [0, 1, -1], [-4, -1, 0]], "nearest_image_Å": 13.2}, "run_times": ["a rough start in PBEsol or PBEsol+U, an HSE06 relaxation, and the couplings in HSE06 and then in the three other methods, in VASP (168 atoms): 4,447 s on 16 vCPUs (AMD EPYC)."]}